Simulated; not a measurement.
{"formula": "TlAgFe2Cl8", "space_group": "R-3", "property": "Bader charges", "method": {"name": "r²SCAN+U+rVV10 (U = 2.5 eV on Fe), with Bader's analysis of the density", "program": "our DFT code", "known_error": "In our tests on over 100 crystals, our DFT code's and VASP's mean charges of an element differed by 0.01 e in the median, and by about 0.3 e at most, in perchlorates, where our DFT code's match a calculation with all the electrons."}, "notes": ["A Bader charge is not an oxidation state: in a salt it's usually smaller, and in an alloy it also counts how the atoms share the space.", "Our own script averages the atoms' charges, and gives any maximum of the density on a bond between two like atoms of a non-metal or metalloid to those atoms.", "The values leave out spin–orbit coupling.", "The remaining notes are on the crystal's structure and ground state.", "In our tests on five chlorides and bromides, the gap in r²SCAN with a U was up to 1.5 eV too narrow.", "r²SCAN+U+rVV10 can choose the wrong magnetic order, or give one to a crystal that really has none."], "structure": {"cell": {"a": 6.314, "c": 26.577}, "sites": [["Tl", "3a", 0, 0, 0], ["Ag", "3b", 0, 0, 0.5], ["Fe", "6c", 0, 0, 0.2505], ["Cl", "6c", 0, 0, 0.3334], ["Cl", "18f", -0.0106, 0.343, 0.4409]], "relaxed_in": "r²SCAN+U+rVV10 (U = 2.5 eV on Fe)", "starting_structure": "a calculated one from the Alexandria database"}, "values": {"mean_charges_e": {"Tl": 0.82, "Ag": 0.69, "Fe": 1.59, "Cl": -0.59}, "mean_basin_volumes_Å3": {"Tl": 32.1, "Ag": 18.7, "Fe": 11.2, "Cl": 29.1}}, "ground_state": {"method": "r²SCAN+U+rVV10", "program": "our DFT code", "energy_above_hull_meV_per_atom": 8, "magnetic_order": "antiferromagnetic"}, "run_times": {"this_property": ["Our DFT code, r²SCAN+U+rVV10 single point with Bader charges (24 atoms, 100 k-points, spin-polarised): 3.5 min on 16 vCPUs (Intel Xeon)."]}}